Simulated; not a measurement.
{"formula": "Ca2PdAl3", "space_group": "P6_3/mmc", "property": "surface energy and work function", "of": {"face": "(1 0 -1 1)", "termination": "half a plane of Pd, with Al at 0.33 Å beneath it as cut"}, "method": {"name": "r²SCAN on a slab", "program": "dft", "known_error": "In our r²SCAN tests, work functions were 0.2 eV too low on average and up to 0.7 (37 faces of 16 crystals), and five elements' mean surface energies within 21% of measurement; compounds' are untested."}, "notes": ["The surface stress is rough: in our test on one face of a metal, it went from 0.8 to 1.9 N/m with the mesh and the thickness.", "The cut leaves half of one plane on each side, and a face that ends in a whole plane can have very different values.", "The slab is bare and stoichiometric. A learned potential (PET-OMat) chose its cut and starting positions, from which r²SCAN relaxed it. A reconstruction may have been missed, and no other thickness was tried."], "values": {"surface_energy_J_per_m2": 1.09, "work_function_eV": 3.06, "tensile_surface_stress_averaged_over_directions_N_per_m": 1.1, "outer_atoms_move_out_from_slab_middle_A": {"Pd": -0.5}}, "structure": {"cell": {"a": 5.593, "c": 8.895}, "sites": [["Ca", "4f", "1/3", "2/3", 0.0589], ["Pd", "2a", 0, 0, 0], ["Al", "6h", 0.8365, 0.673, 0.25]], "relaxed_in": "r²SCAN", "starting_structure": "a calculated one from the Alexandria database", "slab": {"atoms": 72, "thickness_A": 12.8, "surface_cell": {"a": 10.51, "b": 11.19, "gamma": 105.4}}}, "ground_state": {"method": "r²SCAN", "program": "dft", "energy_above_hull_meV_per_atom": 0, "magnetic_order": "none"}, "notes_on_the_results": {"notes": ["The cut breaks 21.2 Ca–Al (3.27 Å), 8.8 Ca–Ca (3.40 Å), 8.8 Ca–Pd (3.27 Å), 8.8 Pd–Al (2.73 Å) and 7.1 Al–Al (2.74 Å) bonds per nm², for the two new faces together.", "Another cut of this face gives 1.11 J/m², as the mean of its two sides."]}, "run_times": {"this_property": ["The learned potential PET-OMat, first guess at the structure, which DFT may not use (12 atoms): 11 s on 4 vCPUs (AMD EPYC).", "The learned potential PET-OMat, screening and relaxations of candidate slabs, 3 runs (at most 112 atoms): from 54 s (1 face) to 4.0 min (12 faces) on 16 vCPUs (AMD EPYC), summing to 6.1 min.", "r²SCAN relaxation in a fixed cell, 5 runs (cell with vacuum): from 11 s (24 atoms, 49 k-points, 4 steps) to 2.0 min (48 atoms, 28 k-points, 4 steps) on 16 vCPUs, summing to 6.1 min.", "r²SCAN single point, 9 runs: from 21 s (24 atoms, 100 k-points, cell with vacuum) to 2.2 min (48 atoms, 60 k-points, cell with vacuum) on 16 vCPUs, summing to 8.7 min.", "r²SCAN single point (12 atoms, 800 k-points): 36 s on 4 vCPUs (Intel Xeon).", "Together these used 5.6 vCPU-hours.", "These runs were for 5 cuts of its faces together."]}}